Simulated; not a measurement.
{"material": "amorphous Nd₀.₇Dy₀.₃O₁.₅ on InAs", "family": "amorphous insulators on silicon, germanium and other cubic channels", "design": {"channel": "InAs", "host": "Nd", "guest": "Dy", "share": 0.3, "nitrogen": 0}, "what": "one cell of amorphous Nd₀.₇Dy₀.₃O₁.₅", "formula": "Dy12Nd28O60", "method": "Quenched from the melt with the learned potential PET-MAD, which also gave the vibrations, and relaxed with its cell in r²SCAN (our DFT code). The gap with vibrations is from one snapshot, so its difference from the gap at rest is noisy. A gap is at Γ. It passes over one filled level for every 20 anions, and up to as many empty ones that are spread over fewer than ten atoms. The optical permittivity is from r²SCAN in VASP.", "check_against_measurements": {"summary": "This method failed its check, against internal photoemission from one group on 12 channels and photoemission from seven groups on silicon. Between channels, a change in the insulator's conduction edge over the channel's valence edge was 0.68 eV off (root mean square), where 0.5 was allowed and predicting no change gives 0.70. A change of insulator was 0.69 eV off for electrons, against 0.64, and 0.87 for holes, against 0.92. Without silica, both were about twice as far off as predicting no change. Against internal photoemission, the conduction edges of insulators other than silica lay 0.5 eV too low on silicon, on average, and 0.5 eV too high on germanium. Barriers for holes were 0.7 eV too high on average, and Al₂O₃'s and HfO₂'s on silicon 0.9 to 2.3 eV too high. Nine of the alloy channels weren't compared, SiGe among them. The channel's gap, which the barrier for electrons subtracts, is unchecked, as are the density, the permittivity and the bonds.", "properties": {}}, "known_limit": "Where our DFT code holds a lanthanide's 4f shell in the core, it uses pslibrary's PAW files with an added f projector. That projector was set by agreement with VASP, so a repeat in VASP isn't wholly independent.", "caveats": ["The learned potential treated Dy as Y. DFT has Dy with its 4f shell in the core, so the edges leave out any 4f levels.", "The learned potential treated Nd as La. DFT has Nd with its 4f shell in the core, so the edges leave out any 4f levels.", "By our own rule, a cell is partly crystallised if its cations' strongest Bragg peak is over half a perfect crystal's. Glassy ones have 0.15 to 0.4 of it, and some lie between.", "The hybrid's gaps of these glasses can miss those of real films by about 2 eV either way. Silica's is 9.9 eV against a measured 8.9 (Afanas'ev and Stesmans, 2000)."], "quench_ps": 13.8, "partly_crystallised": false, "density_g_cm3": 7.027, "optical_permittivity_zz": 4.047, "gap_ev": {"r2scan": 3.554, "hse06": 4.514, "dielectric_dependent_pbe0": 5.222, "dielectric_dependent_pbe0_with_vibrations": 4.96}, "cations": {"Dy": {"anions_around": 6.167, "median_bond_angstrom": 2.277}, "Nd": {"anions_around": 6.321, "median_bond_angstrom": 2.409}}, "largest_force_left_ev_angstrom": 0.052, "structure_from_learned_potential": {"lattice_angstrom": [[11.98, 0.0, 0.0], [0.0, 11.98, 0.0], [0.0, 0.0, 11.98]], "sites_fractional": [["O", 0.6361, 0.0997, 0.0514], ["Nd", 0.6076, 0.387, 0.3833], ["O", 0.4255, 0.3244, 0.3165], ["O", 0.4027, 0.0105, 0.9346], ["Nd", 0.2569, 0.4454, 0.2002], ["Nd", 0.4542, 0.1696, 0.0076], ["O", 0.6712, 0.4064, 0.02], ["Nd", 0.3292, 0.1618, 0.2873], ["O", 0.1107, 0.6979, 0.5903], ["O", 0.1482, 0.4434, 0.3835], ["Dy", 0.733, 0.745, 0.9534], ["O", 0.0622, 0.078, 0.9125], ["Nd", 0.8066, 0.3437, 0.8745], ["O", 0.0469, 0.0861, 0.5318], ["O", 0.11, 0.7643, 0.3092], ["Dy", 0.5346, 0.521, 0.946], ["Dy", 0.4441, 0.8377, 0.9222], ["Nd", 0.7205, 0.8549, 0.683], ["O", 0.1936, 0.0226, 0.3477], ["Nd", 0.2411, 0.879, 0.2118], ["O", 0.3675, 0.7818, 0.0835], ["O", 0.858, 0.6153, 0.2861], ["Nd", 0.2373, 0.0383, 0.8365], ["Dy", 0.2231, 0.0596, 0.544], ["O", 0.6033, 0.7102, 0.5833], ["O", 0.7839, 0.8697, 0.0942], ["O", 0.9622, 0.4597, 0.5617], ["O", 0.6065, 0.9603, 0.5574], ["O", 0.7732, 0.3835, 0.2559], ["Nd", 0.9318, 0.4529, 0.3673], ["Nd", 0.7173, 0.6767, 0.414], ["O", 0.9212, 0.9198, 0.3422], ["Dy", 0.2809, 0.3342, 0.7912], ["O", 0.486, 0.4128, 0.5591], ["O", 0.7025, 0.4039, 0.7153], ["O", 0.5904, 0.8067, 0.3254], ["O", 0.3439, 0.7857, 0.338], ["O", 0.3547, 0.6879, 0.5779], ["O", 0.4335, 0.0335, 0.1911], ["Nd", 0.7758, 0.2335, 0.1395], ["Nd", 0.0929, 0.2515, 0.0133], ["Dy", 0.2419, 0.7886, 0.6859], ["Dy", 0.5696, 0.2876, 0.6899], ["O", 0.6198, 0.8795, 0.8678], ["O", 0.3902, 0.5278, 0.073], ["O", 0.0941, 0.9162, 0.7006], ["Nd", 0.0134, 0.825, 0.8567], ["O", 0.8397, 0.7371, 0.5578], ["Nd", 0.4841, 0.579, 0.6786], ["Nd", 0.7871, 0.586, 0.692], ["O", 0.9634, 0.1539, 0.1554], ["O", 0.7525, 0.4855, 0.4851], ["O", 0.9617, 0.2783, 0.7014], ["O", 0.6569, 0.2516, 0.5195], ["O", 0.6119, 0.6515, 0.0612], ["O", 0.5467, 0.1829, 0.8386], ["O", 0.8646, 0.6397, 0.0458], ["Nd", 0.0903, 0.2913, 0.5532], ["Dy", 0.9995, 0.5323, 0.9791], ["O", 0.0556, 0.8594, 0.0599], ["O", 0.8495, 0.9613, 0.8488], ["O", 0.1339, 0.5629, 0.1049], ["Dy", 0.741, 0.5329, 0.1461], ["O", 0.4527, 0.4083, 0.8039], ["O", 0.8276, 0.1693, 0.9505], ["Nd", 0.9869, 0.8505, 0.519], ["O", 0.6183, 0.5596, 0.2862], ["Dy", 0.818, 0.3278, 0.5879], ["Nd", 0.4708, 0.6658, 0.2188], ["O", 0.2292, 0.4233, 0.6313], ["Nd", 0.9465, 0.0881, 0.7271], ["O", 0.2183, 0.1759, 0.6937], ["O", 0.9108, 0.4987, 0.8151], ["O", 0.2773, 0.2107, 0.927], ["Nd", 0.9456, 0.766, 0.1975], ["O", 0.2679, 0.2215, 0.4677], ["O", 0.2175, 0.2583, 0.1624], ["Nd", 0.9982, 0.0933, 0.338], ["O", 0.1475, 0.4188, 0.8823], ["Nd", 0.7291, 0.0775, 0.4836], ["O", 0.3278, 0.9267, 0.6063], ["O", 0.8502, 0.9679, 0.596], ["O", 0.9161, 0.2587, 0.4375], ["O", 0.7241, 0.0976, 0.2841], ["O", 0.0986, 0.655, 0.8552], ["Nd", 0.6244, 0.9622, 0.1934], ["Nd", 0.2157, 0.6523, 0.4232], ["Nd", 0.9169, 0.008, 0.0341], ["Dy", 0.3318, 0.3964, 0.4663], ["O", 0.9301, 0.375, 0.0349], ["Dy", 0.6874, 0.0693, 0.8714], ["O", 0.7525, 0.166, 0.7115], ["O", 0.6453, 0.6137, 0.8234], ["O", 0.2648, 0.8352, 0.8598], ["O", 0.4141, 0.6563, 0.8508], ["Nd", 0.259, 0.6479, 0.9735], ["Nd", 0.0751, 0.5277, 0.7058], ["O", 0.8478, 0.739, 0.8032], ["Nd", 0.4691, 0.8364, 0.4901], ["O", 0.3566, 0.5448, 0.341]]}, "structure_after_r2scan": {"lattice_angstrom": [[11.676, -0.246, -0.087], [-0.246, 12.154, 0.002], [-0.087, 0.002, 11.577]], "sites_fractional": [["O", 0.6624, 0.0909, 0.0533], ["Nd", 0.6051, 0.3896, 0.387], ["O", 0.4202, 0.3346, 0.3044], ["O", 0.4395, 0.0249, 0.8998], ["Nd", 0.2449, 0.454, 0.1874], ["Nd", 0.4785, 0.1711, 0.0086], ["O", 0.6565, 0.3991, 0.0259], ["Nd", 0.3147, 0.1757, 0.2673], ["O", 0.1104, 0.6878, 0.5923], ["O", 0.1389, 0.4494, 0.3805], ["Dy", 0.7293, 0.7403, 0.955], ["O", 0.0696, 0.0709, 0.9099], ["Nd", 0.7849, 0.3376, 0.8868], ["O", 0.0565, 0.0889, 0.529], ["O", 0.1017, 0.7728, 0.3276], ["Dy", 0.5296, 0.5106, 0.9518], ["Dy", 0.4455, 0.8499, 0.9123], ["Nd", 0.7329, 0.8479, 0.6812], ["O", 0.1991, 0.0245, 0.3373], ["Nd", 0.2321, 0.8787, 0.2186], ["O", 0.3794, 0.7962, 0.0822], ["O", 0.8591, 0.6111, 0.2913], ["Nd", 0.2489, 0.0456, 0.8355], ["Dy", 0.2343, 0.0609, 0.5319], ["O", 0.604, 0.7077, 0.5832], ["O", 0.7838, 0.8661, 0.0978], ["O", 0.9634, 0.451, 0.5666], ["O", 0.5971, 0.9551, 0.5791], ["O", 0.7641, 0.3767, 0.2629], ["Nd", 0.926, 0.4529, 0.3736], ["Nd", 0.7175, 0.6749, 0.4148], ["O", 0.9117, 0.8988, 0.3366], ["Dy", 0.2729, 0.3328, 0.7979], ["O", 0.4843, 0.4267, 0.5547], ["O", 0.7017, 0.3976, 0.7166], ["O", 0.5927, 0.8067, 0.326], ["O", 0.3438, 0.7829, 0.3352], ["O", 0.3511, 0.6855, 0.5688], ["O", 0.4494, 0.0649, 0.1831], ["Nd", 0.7901, 0.2278, 0.1493], ["Nd", 0.0745, 0.2478, 0.0042], ["Dy", 0.2466, 0.7809, 0.6931], ["Dy", 0.5532, 0.3015, 0.6861], ["O", 0.6271, 0.8734, 0.8632], ["O", 0.3788, 0.5405, 0.0633], ["O", 0.0904, 0.9103, 0.695], ["Nd", 0.0204, 0.8254, 0.8591], ["O", 0.8448, 0.7276, 0.5634], ["Nd", 0.4763, 0.5851, 0.6776], ["Nd", 0.7841, 0.5784, 0.6937], ["O", 0.9651, 0.1447, 0.1608], ["O", 0.7521, 0.4907, 0.4929], ["O", 0.9827, 0.2693, 0.7031], ["O", 0.6434, 0.253, 0.525], ["O", 0.6107, 0.6417, 0.065], ["O", 0.5964, 0.2174, 0.8507], ["O", 0.8612, 0.6359, 0.0479], ["Nd", 0.0933, 0.2873, 0.5435], ["Dy", 0.9951, 0.5309, 0.9822], ["O", 0.0579, 0.8625, 0.0662], ["O", 0.8533, 0.9568, 0.8433], ["O", 0.129, 0.5864, 0.1129], ["Dy", 0.7383, 0.5274, 0.1524], ["O", 0.444, 0.414, 0.8027], ["O", 0.8476, 0.1704, 0.9447], ["Nd", 0.9931, 0.8379, 0.5153], ["O", 0.6123, 0.5583, 0.29], ["Dy", 0.8246, 0.3182, 0.5991], ["Nd", 0.4695, 0.6694, 0.2183], ["O", 0.2265, 0.4216, 0.6324], ["Nd", 0.9592, 0.0802, 0.7191], ["O", 0.2364, 0.1748, 0.6898], ["O", 0.9056, 0.4871, 0.8154], ["O", 0.2914, 0.2095, 0.9376], ["Nd", 0.9423, 0.7628, 0.1979], ["O", 0.2696, 0.2265, 0.456], ["O", 0.1935, 0.2733, 0.1589], ["Nd", 0.9649, 0.0788, 0.3483], ["O", 0.1406, 0.4138, 0.8959], ["Nd", 0.7138, 0.0801, 0.5066], ["O", 0.3259, 0.9206, 0.6035], ["O", 0.8544, 0.9655, 0.5781], ["O", 0.9116, 0.2548, 0.4389], ["O", 0.7502, 0.0882, 0.299], ["O", 0.0974, 0.6554, 0.8566], ["Nd", 0.6368, 0.9618, 0.2008], ["Nd", 0.2114, 0.6499, 0.4201], ["Nd", 0.9187, 0.0042, 0.0322], ["Dy", 0.3279, 0.4037, 0.4547], ["O", 0.9205, 0.3753, 0.0505], ["Dy", 0.6931, 0.0644, 0.8622], ["O", 0.7703, 0.1508, 0.6952], ["O", 0.6302, 0.6068, 0.8217], ["O", 0.2506, 0.8541, 0.8729], ["O", 0.3823, 0.6867, 0.8192], ["Nd", 0.2559, 0.6688, 0.9797], ["Nd", 0.0776, 0.5218, 0.7078], ["O", 0.8472, 0.7323, 0.8073], ["Nd", 0.4687, 0.8287, 0.4938], ["O", 0.3498, 0.5488, 0.3295]]}, "run_times": ["r²SCAN and HSE06 on the channel's crystal in our DFT code (8 atoms): 52 s on 16 vCPUs (AMD EPYC).", "melt, quench and vibrations of the glass with PET-MAD, 6 runs (100 atoms): 1,893 to 3,154 s each on 4 vCPUs (AMD EPYC).", "r²SCAN relaxation of the glass in our DFT code, 6 runs (100 atoms): 210 to 644 s each on 16 vCPUs (Intel Xeon).", "levels of the glass in our DFT code, once with HSE06 and twice with dielectric-dependent PBE0, 6 runs (100 atoms): 318 to 732 s each on 16 vCPUs (Intel Xeon).", "melt and quench of the insulator on the channel with PET-MAD, 10 runs (240 atoms): 828 to 2,774 s each on 16 vCPUs (AMD EPYC, Intel Xeon).", "r²SCAN relaxation of the stack in our DFT code, 10 runs (240 atoms): 406 to 1,346 s each on 16 vCPUs (AMD EPYC, Intel Xeon)."]}